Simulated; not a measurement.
{"formula": "Rb2PbCl6", "space_group": "Fm-3m", "property": "orbital make-up of the electronic states", "method": {"name": "r²SCAN+rVV10, with Löwdin's projections of the states", "program": "our DFT code", "known_error": "In our tests on 61 crystals, our DFT code and VASP agreed within 0.05 eV on a centre and 1 point on a share nine times in ten, but another choice of orbitals often changes a share by 10 to 60% of itself, and typically moves a centre by 0.1 eV, or by 0.3 for an early metal's d and 0.7 for a metal's p."}, "notes": ["Our DFT code projects the states on free atoms' orbitals, made orthogonal by Löwdin's method, and our own script averages over energy, so counts and shares are approximate.", "A shell's centre is the mean energy of the middle 80% of its filled states, over all its element's atoms, and its marks are the means around their 10% and 90% points. Its count includes its share of the bonds, so a formally empty shell has one too.", "Energies are from the valence-band top, and states are counted down to −17 eV. A shell may have gaps between its marks, so its centre is a mean and needn't be a level. Weight in a distant band can pull a mark far out, and the centre too.", "The shares of the highest filled and the lowest empty state are means over any states that are degenerate with them. Those within 0.3 eV can differ, since a flatter band nearby can outweigh that state.", "The rest of the states lies in shells that aren't named, such as most elements' outer s, or in no orbital, as between the atoms. Most metals' empty p shells aren't projected on, so their neighbours' counts and shares take in part of that weight.", "These states are calculated without spin–orbit coupling, which would split Pb 6p and Rb 4p.", "The remaining notes are on the crystal's structure and ground state.", "The gap of a halide in r²SCAN+rVV10 is typically 25 to 35% too narrow, by our tests."], "structure": {"cell": {"a": 10.131}, "sites": [["Rb", "8c", 0.25, 0.25, 0.25], ["Pb", "4a", 0, 0, 0], ["Cl", "24e", 0.2499, 0, 0]], "relaxed_in": "r²SCAN+rVV10", "starting_structure": "a measured one from the Crystallography Open Database"}, "values": {"filled_shells": {"Rb 4p": {"electrons_per_atom": 6.0, "centre_eV": -8.47, "lower_mark_eV": -8.5, "upper_mark_eV": -8.4}, "Pb 6s": {"electrons_per_atom": 1.3, "centre_eV": -7.69, "lower_mark_eV": -14.3, "upper_mark_eV": -6.7}, "Pb 6p": {"electrons_per_atom": 1.7, "centre_eV": null, "lower_mark_eV": null, "upper_mark_eV": -2.4}, "Cl 3p": {"electrons_per_atom": 5.5, "centre_eV": -1.12, "lower_mark_eV": -2.9, "upper_mark_eV": -0.3}}, "shares_within_0.3_eV_of_the_valence_band_top_percent": {"Cl 3p": 99, "the rest": 1}, "shares_within_0.3_eV_of_the_conduction_band_bottom_percent": {"Cl 3p": 60, "Pb 6s": 34, "the rest": 6}, "shares_of_the_highest_filled_state_percent": {"Cl 3p": 100}, "shares_of_the_lowest_empty_state_percent": {"Cl 3p": 58, "Pb 6s": 34, "the rest": 8}}, "ground_state": {"method": "r²SCAN+rVV10", "program": "our DFT code", "energy_above_hull_meV_per_atom": 0, "magnetic_order": "none"}, "notes_on_the_results": {"notes": ["Part of Pb 6p lies far down, among the s bands, which pull its lower mark down to −13.7 eV, and can pull its centre too, which comes out at −6.22 eV, so neither is given as a value.", "The highest energy at which Rb 4p holds most of the states is −8.39 eV, and the next band begins 1.35 eV above that."]}, "run_times": {"this_property": ["Our DFT code, r²SCAN+rVV10 single point with density of states (9 atoms, 5×5×5 k-mesh, 10×10×10 k-mesh for the density of states): 10 s on 16 vCPUs (AMD EPYC)."]}}